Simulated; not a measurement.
{"pair": "B–Pd", "atomic_numbers": [5, 46], "series": ["Short-range repulsion between B and another atom", "Short-range repulsion between Pd and another atom"], "about": "The energy of two neutral atoms as they're pushed together, over that of the separate atoms in the same method. It sets how an ion scatters and slows in plasma etching, sputtering and implantation. Each value is that of the lowest electronic state found with the nuclei at rest. A real collision can be too fast to stay in that state, and can eject electrons, and in a solid the neighbours change the last few eV.", "method": "All-electron calculations in PySCF, spin-unrestricted, with scalar relativity (spin-free X2C), Gaussian nuclei, density fitting and no spin–orbit coupling. The basis is Dyall's uncontracted all-electron triple-zeta one, to which we added even-tempered diffuse functions, and d and f functions in its gaps. It has no counterpoise correction. Of the functionals, r²SCAN is the main one, and only ωB97M-V has a term for dispersion.", "search": "At each distance r²SCAN searched the spins and the numbers of filled σ, π, δ and φ orbitals, in the like double-zeta basis, with real orbitals and the symmetry C2v. It moved one electron at a time, tried the neighbouring distances' configurations and orbitals, and tried opposite spins on the two atoms. The other methods ranked up to twelve of its configurations within 2 eV of its lowest, in that basis. Its own lowest few and each of theirs were then run in the triple-zeta basis, where each method gives its lowest. They all start from r²SCAN's orbitals, so they can miss a state that it puts higher or lacks, as where Hartree–Fock would part the two spins further, or slide into another of the same symmetry. No solution's stability was tested, so one may be a saddle point, and too high. For each free atom, up to eight within 2 eV were run in every method. A d-block atom was also run from every high-spin filling of its s and d orbitals, and of their hybrids. Under about 100 eV, Hartree–Fock then made a like search of its own for the pair, and gives the lower of its two results. MP2 and CCSD(T) weren't run on that search's states.", "correlated_methods": "CCSD(T) is unrestricted MP2 in the triple-zeta basis, plus the difference between CCSD(T) and MP2 in the double-zeta one, without its highest empty orbitals. For the pair it's the lowest over the configurations that are lowest in r²SCAN, ωB97M-V or MP2. A run with an amplitude over 0.6 has broken down, and isn't counted, for the pair or for an atom. CCSD(T) also needs the same Hartree–Fock determinant in both bases. So under 100 eV it isn't given where a jump in the difference between their MP2 correlation energies suggests otherwise, as at about 0.2% of points. MP2 and CCSD(T) correlate the outer 33 of the 51 electrons, and are given only at distances where a gap still lies between those and the rest. In MP2 tests of four heavy pairs that freeze shallow shells, that raised the repulsion by up to 4% at 20 to 110 eV, and by up to 16% at a few eV.", "formulas": "ZBL, Kr–C and Molière aren't calculations of this pair. They're the general screened Coulomb formulas that simulators of sputtering and implantation use, with the last two on Firsov's screening length, as in SDTrimSP's manual (Mutzke et al., report IPP 2019-02).", "numerical_checks": "A sample of 89 pairs was searched again, about twice as widely. Atoms with open d shells are the hardest to search, and there is one such atom in 39 of those pairs, and two in 14. Of the sample's 1845 distances, the second search was over 0.05 eV lower at 5 (at worst by 0.08 eV, for Mg–La at 2.2 Å, or 4% of its energy of 2.11 eV), and the first at 4 (at worst by 0.12 eV, for Br–Zr at 2 Å, or 7.1% of its energy of -1.67 eV). At 24 test geometries of 12 pairs, a much finer grid, exact integrals on the same density, and dropping fewer nearly dependent functions each moved r²SCAN's repulsion by at most 0.004 eV, and at most 0.7%.", "lab_check": "This sort of pair hasn't been checked against measurements, which we have only for pairs of noble gases. Pairs of noble gases missed our check against 26 curves of 14 pairs, which were fitted to the scattering of fast beams between 1954 and 1974, and mostly come from one review (Leonas, Sov. Phys. Usp. 15, 266 (1973)). At the middles of those curves, from 0.4 to 78 eV, r²SCAN's closest approach is off by a mean 5.4% (the mark was 5%, the signed mean is +3.7% and the worst 13%), CCSD(T)'s by 5.4% and the ZBL formula's by 9.7%. In its changes between pairs, of a mean 0.61 Å, r²SCAN is off by 21% (the mark was a third), with the right sign in 219 of the 222 over 0.1 Å.", "doubts": ["Some of these results are doubtful; see the notes after them."], "free_atoms_in_r²SCAN": {"B": {"spin": 1, "highest_filled_level_eV": -4.58}, "Pd": {"spin": 0, "highest_filled_level_eV": -4.03, "spin_in_other_methods": {"Hartree–Fock": 2}}}, "energies_eV": [{"distance_Å": 0.125, "r²SCAN": 10506.4, "LDA": 10501.0, "PBE0": 10505.2, "ωB97M-V": 10507.3, "Hartree–Fock": 10507.1, "MP2": 10506.3, "CCSD(T)": 10506.5, "ZBL": 10806.0, "Kr–C": 10649.2, "Molière": 10198.3}, {"distance_Å": 0.15, "r²SCAN": 7617.6, "LDA": 7612.5, "PBE0": 7616.7, "ωB97M-V": 7618.7, "Hartree–Fock": 7618.7, "MP2": 7617.3, "CCSD(T)": 7617.6, "ZBL": 7834.8, "Kr–C": 7709.3, "Molière": 7396.0}, {"distance_Å": 0.2, "r²SCAN": 4502.4, "LDA": 4496.0, "PBE0": 4502.0, "ωB97M-V": 4503.8, "Hartree–Fock": 4506.6, "MP2": 4503.5, "CCSD(T)": 4503.9, "ZBL": 4525.9, "Kr–C": 4467.1, "Molière": 4317.4}, {"distance_Å": 0.25, "r²SCAN": 2871.4, "LDA": 2865.6, "PBE0": 2871.5, "ωB97M-V": 2873.0, "Hartree–Fock": 2877.7, "MP2": 2873.1, "CCSD(T)": 2873.8, "ZBL": 2838.1, "Kr–C": 2823.0, "Molière": 2771.9}, {"distance_Å": 0.3, "r²SCAN": 1889.5, "LDA": 1884.9, "PBE0": 1889.5, "ωB97M-V": 1890.6, "Hartree–Fock": 1893.4, "MP2": 1890.0, "CCSD(T)": 1890.4, "ZBL": 1880.4, "Kr–C": 1886.9, "Molière": 1898.5}, {"distance_Å": 0.35, "r²SCAN": 1283.5, "LDA": 1279.6, "PBE0": 1283.6, "ωB97M-V": 1284.5, "Hartree–Fock": 1286.1, "MP2": 1283.5, "CCSD(T)": 1283.7, "ZBL": 1297.5, "Kr–C": 1311.9, "Molière": 1361.2}, {"distance_Å": 0.4, "r²SCAN": 901.1, "LDA": 897.6, "PBE0": 901.3, "ωB97M-V": 902.1, "Hartree–Fock": 903.1, "MP2": 901.0, "CCSD(T)": 901.1, "ZBL": 924.1, "Kr–C": 939.7, "Molière": 1009.1}, {"distance_Å": 0.45, "r²SCAN": 652.8, "LDA": 649.5, "PBE0": 652.9, "ωB97M-V": 653.8, "Hartree–Fock": 654.4, "MP2": 652.8, "CCSD(T)": 652.8, "ZBL": 675.2, "Kr–C": 689.1, "Molière": 766.6}, {"distance_Å": 0.5, "r²SCAN": 485.5, "LDA": 482.3, "PBE0": 485.6, "ωB97M-V": 486.5, "Hartree–Fock": 487.0, "MP2": 485.6, "CCSD(T)": 485.6, "ZBL": 503.9, "Kr–C": 515.2, "Molière": 593.3}, {"distance_Å": 0.6, "r²SCAN": 281.6, "LDA": 278.4, "PBE0": 281.6, "ωB97M-V": 282.5, "Hartree–Fock": 283.2, "MP2": 282.0, "CCSD(T)": 281.9, "ZBL": 295.1, "Kr–C": 301.8, "Molière": 369.5}, {"distance_Å": 0.7, "r²SCAN": 163.8, "LDA": 161.1, "PBE0": 163.9, "ωB97M-V": 164.7, "Hartree–Fock": 165.7, "MP2": 164.3, "CCSD(T)": 164.7, "ZBL": 182.0, "Kr–C": 185.7, "Molière": 238.6}, {"distance_Å": 0.8, "r²SCAN": 91.94, "LDA": 90.1, "PBE0": 92.19, "ωB97M-V": 92.83, "Hartree–Fock": 93.66, "MP2": 92.31, "CCSD(T)": 92.55, "ZBL": 116.6, "Kr–C": 118.7, "Molière": 157.8}, {"distance_Å": 0.9, "r²SCAN": 50.96, "LDA": 49.52, "PBE0": 51.27, "ωB97M-V": 51.79, "Hartree–Fock": 52.51, "MP2": 51.27, "CCSD(T)": 51.52, "ZBL": 76.95, "Kr–C": 78.19, "Molière": 106.1}, {"distance_Å": 1.0, "r²SCAN": 27.62, "LDA": 26.4, "PBE0": 27.99, "ωB97M-V": 28.43, "Hartree–Fock": 29.26, "MP2": 27.89, "CCSD(T)": 28.18, "ZBL": 51.99, "Kr–C": 52.71, "Molière": 72.35}, {"distance_Å": 1.1, "r²SCAN": 14.12, "LDA": 13.02, "PBE0": 14.54, "ωB97M-V": 14.95, "Hartree–Fock": 15.98, "MP2": 14.34, "CCSD(T)": 14.69, "ZBL": 35.83, "Kr–C": 36.19, "Molière": 49.83}, {"distance_Å": 1.2, "r²SCAN": 6.148, "LDA": 5.12, "PBE0": 6.62, "ωB97M-V": 7.026, "Hartree–Fock": 8.301, "MP2": 6.308, "CCSD(T)": 6.732, "ZBL": 25.11, "Kr–C": 25.22, "Molière": 34.6}, {"distance_Å": 1.3, "r²SCAN": 1.38, "LDA": 0.392, "PBE0": 1.901, "ωB97M-V": 2.319, "Hartree–Fock": 3.841, "MP2": 1.458, "CCSD(T)": 1.978, "ZBL": 17.87, "Kr–C": 17.78, "Molière": 24.2}, {"distance_Å": 1.4, "r²SCAN": -1.459, "LDA": -2.413, "PBE0": -0.896, "ωB97M-V": -0.455, "Hartree–Fock": 1.281, "MP2": -1.478, "CCSD(T)": -0.857, "ZBL": 12.89, "Kr–C": 12.65, "Molière": 17.03}, {"distance_Å": 1.5, "r²SCAN": -3.092, "LDA": -4.012, "PBE0": -2.498, "ωB97M-V": -2.034, "Hartree–Fock": -0.14, "MP2": -3.204, "CCSD(T)": -2.5, "ZBL": 9.411, "Kr–C": 9.069, "Molière": 12.04}], "closest_approach": {"about": "The turning point of a head-on collision with that energy in the centre-of-mass frame, by interpolating each method's energies.", "values": [{"energy_eV": 1, "distance_Å": {"r²SCAN": 1.311, "LDA": 1.284, "PBE0": 1.327, "ωB97M-V": 1.341, "Hartree–Fock": 1.413, "MP2": 1.313, "CCSD(T)": 1.329, "ZBL": 2.334, "Kr–C": 2.202, "Molière": 2.251}, "formulas'_errors_in_%_of_r²SCAN's_distance": {"ZBL": 78.0, "Kr–C": 68.0, "Molière": 71.7}, "of_the_methods_but_Hartree–Fock": {"spread_in_%_of_r²SCAN's_distance": 4.4, "against_ZBL": "all stop the atoms closer together"}}, {"energy_eV": 3, "distance_Å": {"r²SCAN": 1.26, "LDA": 1.239, "PBE0": 1.272, "ωB97M-V": 1.282, "Hartree–Fock": 1.328, "MP2": 1.262, "CCSD(T)": 1.274, "ZBL": 1.898, "Kr–C": 1.845, "Molière": 1.913}, "formulas'_errors_in_%_of_r²SCAN's_distance": {"ZBL": 50.6, "Kr–C": 46.5, "Molière": 51.9}, "of_the_methods_but_Hartree–Fock": {"spread_in_%_of_r²SCAN's_distance": 3.4, "against_ZBL": "all stop the atoms closer together"}}, {"energy_eV": 10, "distance_Å": {"r²SCAN": 1.145, "LDA": 1.132, "PBE0": 1.151, "ωB97M-V": 1.156, "Hartree–Fock": 1.173, "MP2": 1.148, "CCSD(T)": 1.153, "ZBL": 1.48, "Kr–C": 1.47, "Molière": 1.554}, "formulas'_errors_in_%_of_r²SCAN's_distance": {"ZBL": 29.3, "Kr–C": 28.4, "Molière": 35.7}, "of_the_methods_but_Hartree–Fock": {"spread_in_%_of_r²SCAN's_distance": 2.1, "against_ZBL": "all stop the atoms closer together"}}, {"energy_eV": 30, "distance_Å": {"r²SCAN": 0.987, "LDA": 0.98, "PBE0": 0.989, "ωB97M-V": 0.991, "Hartree–Fock": 0.996, "MP2": 0.988, "CCSD(T)": 0.99, "ZBL": 1.149, "Kr–C": 1.151, "Molière": 1.24}, "formulas'_errors_in_%_of_r²SCAN's_distance": {"ZBL": 16.5, "Kr–C": 16.7, "Molière": 25.6}, "of_the_methods_but_Hartree–Fock": {"spread_in_%_of_r²SCAN's_distance": 1.1, "against_ZBL": "all stop the atoms closer together"}}, {"energy_eV": 100, "distance_Å": {"r²SCAN": 0.786, "LDA": 0.782, "PBE0": 0.786, "ωB97M-V": 0.787, "Hartree–Fock": 0.789, "MP2": 0.786, "CCSD(T)": 0.787, "ZBL": 0.836, "Kr–C": 0.84, "Molière": 0.915}, "formulas'_errors_in_%_of_r²SCAN's_distance": {"ZBL": 6.4, "Kr–C": 7.0, "Molière": 16.5}, "of_the_methods_but_Hartree–Fock": {"spread_in_%_of_r²SCAN's_distance": 0.6, "against_ZBL": "all stop the atoms closer together"}}, {"energy_eV": 300, "distance_Å": {"r²SCAN": 0.588, "LDA": 0.586, "PBE0": 0.588, "ωB97M-V": 0.589, "Hartree–Fock": 0.589, "MP2": 0.588, "CCSD(T)": 0.588, "ZBL": 0.597, "Kr–C": 0.601, "Molière": 0.647}, "formulas'_errors_in_%_of_r²SCAN's_distance": {"ZBL": 1.5, "Kr–C": 2.2, "Molière": 10.0}, "of_the_methods_but_Hartree–Fock": {"spread_in_%_of_r²SCAN's_distance": 0.4, "against_ZBL": "all stop the atoms closer together"}}, {"energy_eV": 1000, "distance_Å": {"r²SCAN": 0.3848, "LDA": 0.3843, "PBE0": 0.3848, "ωB97M-V": 0.3849, "Hartree–Fock": 0.3851, "MP2": 0.3848, "CCSD(T)": 0.3848, "ZBL": 0.388, "Kr–C": 0.3904, "Molière": 0.4016}, "formulas'_errors_in_%_of_r²SCAN's_distance": {"ZBL": 0.8, "Kr–C": 1.5, "Molière": 4.4}, "of_the_methods_but_Hartree–Fock": {"spread_in_%_of_r²SCAN's_distance": 0.2, "against_ZBL": "all stop the atoms closer together"}}, {"energy_eV": 3000, "distance_Å": {"r²SCAN": 0.2449, "LDA": 0.2447, "PBE0": 0.2449, "ωB97M-V": 0.245, "Hartree–Fock": 0.2452, "MP2": 0.245, "CCSD(T)": 0.245, "ZBL": 0.2437, "Kr–C": 0.2429, "Molière": 0.2404}, "formulas'_errors_in_%_of_r²SCAN's_distance": {"ZBL": -0.5, "Kr–C": -0.8, "Molière": -1.8}, "of_the_methods_but_Hartree–Fock": {"spread_in_%_of_r²SCAN's_distance": 0.1, "against_ZBL": "all stop the atoms farther apart"}}]}, "momentum_transfer_cross_section": {"about": "The classical scattering integral of 1 − cos θ over the impact area, at that energy in the centre-of-mass frame, by our own quadrature. A calculated curve counts only where it's positive, so the pair's attraction is left out. The nuclear stopping is the energy that the moving atom loses to one at rest, integrated over the impact area, and so is that area times half its loss in a head-on collision. It's for the elements' mean masses, and leaves out electronic stopping.", "values": [{"energy_eV": 100, "area_Å²": {"r²SCAN": 2.27, "LDA": 2.25, "PBE0": 2.27, "ωB97M-V": 2.28, "Hartree–Fock": 2.28, "MP2": 2.28, "CCSD(T)": 2.28, "ZBL": 2.7, "Kr–C": 2.72, "Molière": 3.22}, "formulas'_errors_in_%_of_r²SCAN's_area": {"ZBL": 18.7, "Kr–C": 19.9, "Molière": 41.6}, "nuclear_stopping": {"B on Pd": {"energy_in_the_laboratory_eV": 110, "eV_Å²": {"r²SCAN": 41.9, "ZBL": 49.7}}, "Pd on B": {"energy_in_the_laboratory_eV": 1084, "eV_Å²": {"r²SCAN": 413.0, "ZBL": 490.0}}}}, {"energy_eV": 300, "area_Å²": {"r²SCAN": 1.37, "LDA": 1.36, "PBE0": 1.37, "ωB97M-V": 1.37, "Hartree–Fock": 1.37, "MP2": 1.37, "CCSD(T)": 1.37, "ZBL": 1.43, "Kr–C": 1.45, "Molière": 1.71}, "formulas'_errors_in_%_of_r²SCAN's_area": {"ZBL": 4.8, "Kr–C": 6.3, "Molière": 25.3}, "nuclear_stopping": {"B on Pd": {"energy_in_the_laboratory_eV": 330, "eV_Å²": {"r²SCAN": 75.5, "ZBL": 79.2}}, "Pd on B": {"energy_in_the_laboratory_eV": 3253, "eV_Å²": {"r²SCAN": 744.0, "ZBL": 779.0}}}}, {"energy_eV": 1000, "area_Å²": {"r²SCAN": 0.631, "LDA": 0.628, "PBE0": 0.63, "ωB97M-V": 0.631, "Hartree–Fock": 0.631, "MP2": 0.631, "CCSD(T)": 0.63, "ZBL": 0.639, "Kr–C": 0.649, "Molière": 0.72}, "formulas'_errors_in_%_of_r²SCAN's_area": {"ZBL": 1.4, "Kr–C": 3.0, "Molière": 14.2}, "nuclear_stopping": {"B on Pd": {"energy_in_the_laboratory_eV": 1102, "eV_Å²": {"r²SCAN": 116.0, "ZBL": 118.0}}, "Pd on B": {"energy_in_the_laboratory_eV": 10845, "eV_Å²": {"r²SCAN": 1140.0, "ZBL": 1160.0}}}}, {"energy_eV": 3000, "area_Å²": {"r²SCAN": 0.273, "LDA": 0.272, "PBE0": 0.272, "ωB97M-V": 0.273, "Hartree–Fock": 0.273, "MP2": 0.273, "CCSD(T)": 0.273, "ZBL": 0.271, "Kr–C": 0.273, "Molière": 0.278}, "formulas'_errors_in_%_of_r²SCAN's_area": {"ZBL": -0.4, "Kr–C": 0.0, "Molière": 2.0}, "nuclear_stopping": {"B on Pd": {"energy_in_the_laboratory_eV": 3305, "eV_Å²": {"r²SCAN": 151.0, "ZBL": 150.0}}, "Pd on B": {"energy_in_the_laboratory_eV": 32534, "eV_Å²": {"r²SCAN": 1480.0, "ZBL": 1480.0}}}}]}, "electronic_states": {"about": "In r²SCAN. The screening is the energy as a share of the bare nuclei's repulsion. The spin is the excess of electrons with one spin over those with the other, or 2S. Where S² is well over S(S + 1), the determinant mixes several spin states, and its spin needn't be the true ground state's. Other methods' spins are given where their lowest configuration's differs. A dipole is positive if the second atom's end is. The next configuration's energy is over the lowest's, and is given only where one that was run lies within 1 eV. It has to differ in its numbers of σ, π, δ or φ electrons, or of doubly filled orbitals.", "values": [{"distance_Å": 0.125, "screening": 0.397, "electrons": "21 σ, 22 π, 8 δ", "spin": 3, "S²": 3.75, "highest_filled_level_eV": -5.26, "dipole_D": 0.47, "next_configuration_eV": 0.61, "starts_tried": 10}, {"distance_Å": 0.15, "screening": 0.345, "electrons": "21 σ, 22 π, 8 δ", "spin": 3, "S²": 3.75, "highest_filled_level_eV": -5.22, "dipole_D": 0.46, "next_configuration_eV": 0.55, "starts_tried": 12}, {"distance_Å": 0.2, "screening": 0.272, "electrons": "22 σ, 21 π, 8 δ", "spin": 1, "S²": 0.76, "highest_filled_level_eV": -4.52, "dipole_D": -1.09, "spin_in_other_methods": {"Hartree–Fock": 3}, "next_configuration_eV": 0.12, "starts_tried": 11}, {"distance_Å": 0.25, "screening": 0.217, "electrons": "22 σ, 21 π, 8 δ", "spin": 1, "S²": 0.76, "highest_filled_level_eV": -3.28, "dipole_D": 0.35, "next_configuration_eV": 0.56, "starts_tried": 8}, {"distance_Å": 0.3, "screening": 0.171, "electrons": "22 σ, 21 π, 8 δ", "spin": 1, "S²": 0.76, "highest_filled_level_eV": -3.33, "dipole_D": 0.04, "next_configuration_eV": 0.75, "starts_tried": 8}, {"distance_Å": 0.35, "screening": 0.136, "electrons": "22 σ, 21 π, 8 δ", "spin": 1, "S²": 0.77, "highest_filled_level_eV": -3.48, "dipole_D": -0.57, "starts_tried": 9}, {"distance_Å": 0.4, "screening": 0.109, "electrons": "22 σ, 21 π, 8 δ", "spin": 1, "S²": 0.77, "highest_filled_level_eV": -3.61, "dipole_D": -1.1, "starts_tried": 10}, {"distance_Å": 0.45, "screening": 0.0887, "electrons": "22 σ, 21 π, 8 δ", "spin": 1, "S²": 0.77, "highest_filled_level_eV": -3.7, "dipole_D": -1.5, "starts_tried": 10}, {"distance_Å": 0.5, "screening": 0.0733, "electrons": "22 σ, 21 π, 8 δ", "spin": 1, "S²": 0.77, "highest_filled_level_eV": -3.77, "dipole_D": -1.79, "starts_tried": 11}, {"distance_Å": 0.6, "screening": 0.051, "electrons": "22 σ, 21 π, 8 δ", "spin": 1, "S²": 0.79, "highest_filled_level_eV": -3.85, "dipole_D": -2.42, "next_configuration_eV": 0.9, "starts_tried": 12}, {"distance_Å": 0.7, "screening": 0.0346, "electrons": "23 σ, 20 π, 8 δ", "spin": 1, "S²": 0.75, "highest_filled_level_eV": -3.54, "dipole_D": -3.53, "spin_in_other_methods": {"Hartree–Fock": 3}, "next_configuration_eV": 0.4, "starts_tried": 10}, {"distance_Å": 0.8, "screening": 0.0222, "electrons": "23 σ, 20 π, 8 δ", "spin": 1, "S²": 0.75, "highest_filled_level_eV": -3.84, "dipole_D": -0.63, "starts_tried": 7}, {"distance_Å": 0.9, "screening": 0.0138, "electrons": "23 σ, 20 π, 8 δ", "spin": 1, "S²": 0.75, "highest_filled_level_eV": -3.92, "dipole_D": -0.44, "starts_tried": 6}, {"distance_Å": 1.0, "screening": 0.00834, "electrons": "23 σ, 20 π, 8 δ", "spin": 1, "S²": 0.75, "highest_filled_level_eV": -4.04, "dipole_D": -0.27, "starts_tried": 6}, {"distance_Å": 1.1, "screening": 0.00469, "electrons": "23 σ, 20 π, 8 δ", "spin": 1, "S²": 0.76, "highest_filled_level_eV": -4.17, "dipole_D": -0.08, "starts_tried": 6}, {"distance_Å": 1.2, "screening": 0.00223, "electrons": "23 σ, 20 π, 8 δ", "spin": 1, "S²": 0.76, "highest_filled_level_eV": -4.31, "dipole_D": 0.11, "starts_tried": 6}, {"distance_Å": 1.3, "screening": 0.000542, "electrons": "23 σ, 20 π, 8 δ", "spin": 1, "S²": 0.76, "highest_filled_level_eV": -4.43, "dipole_D": 0.32, "starts_tried": 6}, {"distance_Å": 1.4, "screening": -0.000617, "electrons": "23 σ, 20 π, 8 δ", "spin": 1, "S²": 0.76, "highest_filled_level_eV": -4.53, "dipole_D": 0.55, "starts_tried": 6}, {"distance_Å": 1.5, "screening": -0.0014, "electrons": "23 σ, 20 π, 8 δ", "spin": 1, "S²": 0.76, "highest_filled_level_eV": -4.62, "dipole_D": 0.78, "starts_tried": 6}]}, "convergence_with_the_basis": [{"distance_Å": 0.25, "r²SCAN_eV": {"double_zeta": 2877.5, "triple_zeta": 2871.4, "quadruple_zeta": 2870.3}, "triple_over_quadruple_in_%": 0.0}, {"distance_Å": 0.6, "r²SCAN_eV": {"double_zeta": 284.7, "triple_zeta": 281.6, "quadruple_zeta": 281.1}, "triple_over_quadruple_in_%": 0.2}, {"distance_Å": 1.0, "r²SCAN_eV": {"double_zeta": 28.59, "triple_zeta": 27.62, "quadruple_zeta": 27.53}, "triple_over_quadruple_in_%": 0.3}, {"distance_Å": 1.3, "r²SCAN_eV": {"double_zeta": 1.818, "triple_zeta": 1.38, "quadruple_zeta": 1.337}, "triple_over_quadruple_in_%": 3.3}], "against_VASP": {"about": "How close VASP's PAW files can come. These are other runs than those above: r²SCAN without spin and with Fermi smearing of 0.3 eV, for the pair and its atoms, so that both codes treat spin and occupations alike. The values are free energies. VASP had its PBE-made files, a cubic box of 11 Å and the stated cutoff. Its error is against PySCF with all electrons, and includes those of its frozen cores, its overlapping spheres, its cutoff and its box, and that of PySCF's basis. The box's reached 3.5% in tests with Cs, at 3 eV. VASP's error is given as a percentage only where the all-electron repulsion is over 3 eV. A null is a run that didn't converge or finish, as VASP's may not where its spheres overlap far.", "values": [{"distance_Å": 0.7, "all_electrons_eV": 163.7, "VASP_eV": {"B and Pd at 400 eV": 108.1, "B and Pd_pv at 400 eV": 164.1, "B_h_GW and Pd_sv_GW at 900 eV": 105.9}, "error_in_%": {"B and Pd at 400 eV": -33.9, "B and Pd_pv at 400 eV": 0.2, "B_h_GW and Pd_sv_GW at 900 eV": -35.3}}, {"distance_Å": 0.8, "all_electrons_eV": 92.16, "VASP_eV": {"B and Pd at 400 eV": 68.72, "B and Pd_pv at 400 eV": 98.01, "B_h_GW and Pd_sv_GW at 900 eV": 68.43}, "error_in_%": {"B and Pd at 400 eV": -25.4, "B and Pd_pv at 400 eV": 6.4, "B_h_GW and Pd_sv_GW at 900 eV": -25.7}}, {"distance_Å": 0.9, "all_electrons_eV": 51.2, "VASP_eV": {"B and Pd at 400 eV": 43.0, "B and Pd_pv at 400 eV": 56.95, "B_h_GW and Pd_sv_GW at 900 eV": 43.06}, "error_in_%": {"B and Pd at 400 eV": -16.0, "B and Pd_pv at 400 eV": 11.2, "B_h_GW and Pd_sv_GW at 900 eV": -15.9}}, {"distance_Å": 1.0, "all_electrons_eV": 27.87, "VASP_eV": {"B and Pd at 400 eV": 25.7, "B and Pd_pv at 400 eV": 31.96, "B_h_GW and Pd_sv_GW at 900 eV": 25.68}, "error_in_%": {"B and Pd at 400 eV": -7.8, "B and Pd_pv at 400 eV": 14.7, "B_h_GW and Pd_sv_GW at 900 eV": -7.8}}, {"distance_Å": 1.1, "all_electrons_eV": 14.36, "VASP_eV": {"B and Pd at 400 eV": 14.31, "B and Pd_pv at 400 eV": 16.93, "B_h_GW and Pd_sv_GW at 900 eV": 13.97}, "error_in_%": {"B and Pd at 400 eV": -0.4, "B and Pd_pv at 400 eV": 17.9, "B_h_GW and Pd_sv_GW at 900 eV": -2.7}}, {"distance_Å": 1.2, "all_electrons_eV": 6.389, "VASP_eV": {"B and Pd at 400 eV": 6.872, "B and Pd_pv at 400 eV": 7.907, "B_h_GW and Pd_sv_GW at 900 eV": 6.368}, "error_in_%": {"B and Pd at 400 eV": 7.6, "B and Pd_pv at 400 eV": 23.8, "B_h_GW and Pd_sv_GW at 900 eV": -0.3}}, {"distance_Å": 1.3, "all_electrons_eV": 1.612, "VASP_eV": {"B and Pd at 400 eV": 2.057, "B and Pd_pv at 400 eV": 2.474, "B_h_GW and Pd_sv_GW at 900 eV": 1.621}}, {"distance_Å": 1.4, "all_electrons_eV": -1.239, "VASP_eV": {"B and Pd at 400 eV": -0.972, "B and Pd_pv at 400 eV": -0.776, "B_h_GW and Pd_sv_GW at 900 eV": -1.245}}, {"distance_Å": 1.5, "all_electrons_eV": -2.887, "VASP_eV": {"B and Pd at 400 eV": -2.763, "B and Pd_pv at 400 eV": -2.66, "B_h_GW and Pd_sv_GW at 900 eV": -2.901}}, {"distance_Å": 1.6, "all_electrons_eV": -3.764, "VASP_eV": {"B and Pd at 400 eV": -3.724, "B and Pd_pv at 400 eV": -3.667, "B_h_GW and Pd_sv_GW at 900 eV": -3.776}}, {"distance_Å": 1.8, "all_electrons_eV": -4.197, "VASP_eV": {"B and Pd at 400 eV": -4.228, "B and Pd_pv at 400 eV": -4.193, "B_h_GW and Pd_sv_GW at 900 eV": -4.204}}]}, "notes_on_the_results": {"doubts": ["At 0.7 Å a coupled-cluster amplitude is over 0.25, so one determinant describes the pair poorly, and MP2 and CCSD(T) are less sure there."]}, "run_times": ["a free atom's levels in PySCF, in r²SCAN and then Hartree–Fock, to choose its frozen core, 2 runs (1 atoms): 2 to 4 s each on 16 vCPUs (AMD EPYC).", "all-electron runs of a free atom in PySCF: a search of its configurations in r²SCAN, and then LDA, PBE0, ωB97M-V, Hartree–Fock, MP2 and CCSD(T), 2 runs (1 atoms): 6 to 82 s each on 16 vCPUs (AMD EPYC).", "all-electron runs of the pair at each distance in PySCF: a search of its configurations in r²SCAN, and then LDA, PBE0, ωB97M-V, Hartree–Fock, MP2 and CCSD(T) (2 atoms): 2,327 s on 32 vCPUs (AMD EPYC).", "a search of the pair's configurations, in all-electron Hartree–Fock in PySCF (2 atoms): 278 s on 16 vCPUs (AMD EPYC).", "all-electron runs of a free atom in PySCF, from each high-spin filling of its s and d orbitals: r²SCAN, LDA, PBE0, ωB97M-V, Hartree–Fock, MP2 and CCSD(T) (1 atoms): 130 s on 16 vCPUs (AMD EPYC).", "all-electron r²SCAN single points without spin in PySCF, of the pair and its atoms (2 atoms): 70 s on 16 vCPUs (Intel Xeon)."]}